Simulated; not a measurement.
{"formula": "BiMnGaO5", "space_group": "Pbam", "property": "surface energy and band edges", "of": {"face": "(0 0 1)", "termination": "half a plane of Bi2O2, with MnO2 at 1.46 Å beneath it as cut"}, "method": {"name": "r²SCAN+U (U = 1.7 eV on Mn) on a slab, with HSE06 for the band edges that are marked so", "program": "dft", "known_error": "Magnets with a gap are untested, and on ten faces of other crystals ionisation energies were on average 0.8 eV too low in r²SCAN and 0.4 eV off in HSE06, and up to 1.7 and 1.1 too low. No slab in those tests had a U."}, "notes": ["The slab was started in the crystal's magnetic order, and no other was tried at the face.", "The band edges are the crystal's own, and leave out the face's states in the gap.", "The moments are sizes, for each element's outermost atoms, however deep those lie. Each is within a sphere whose radius is about 0.4 of its atom's shortest bond, so a change in that bond at the face changes the value by that alone.", "The cut leaves half of one plane on each side, and a face that ends in a whole plane can have very different values.", "The cut breaks 18.7 Bi–O (2.37 to 2.65 Å) and 6.2 Mn–O (1.92 Å) bonds per nm², for the two new faces together.", "With a U, the d or f electrons at a face may have several states, and no other was sought.", "The slab is bare and stoichiometric. A learned potential (PET-OMat) chose its cut and starting positions, from which r²SCAN+U relaxed it, with its middle held. A reconstruction may have been missed.", "The remaining notes are on the crystal's structure and ground state.", "In our tests on oxides, the gap in r²SCAN with a U missed measured ones by 0.5 eV on average, and was about as often too wide as too narrow.", "r²SCAN+U can choose the wrong magnetic order, or give one to a crystal that really has none."], "caution": "The crystal's structure or ground state is in some doubt; see the notes after the results.", "structure": {"cell": {"a": 7.479, "b": 8.577, "c": 5.746}, "sites": [["Bi", "4g", 0.1451, 0.3355, 0], ["Mn", "4e", 0, 0, 0.2549], ["Ga", "4h", 0.1121, 0.6455, 0.5], ["O", "4f", 0, 0.5, 0.2824], ["O", "4g", 0.1547, 0.0531, 0], ["O", "4h", 0.1491, 0.0712, 0.5], ["O", "8i", 0.1079, 0.7988, 0.2531]], "relaxed_in": "r²SCAN+U (U = 1.7 eV on Mn)", "starting_structure": "a guess, made by putting other elements into another crystal's structure, and relaxing or resizing it with learned potentials", "slab": {"atoms": 96, "thickness_A": 17.2, "surface_cell": {"a": 7.48, "b": 8.58, "gamma": 90.0}}}, "values": {"surface_energy_J_per_m2": 0.91, "ionisation_energy_eV": 4.9, "electron_affinity_eV": 3.52, "ionisation_energy_hse06_eV": 5.34, "electron_affinity_hse06_eV": 3.12, "gap_at_face_eV": 1.08, "empty_surface_states_below_conduction_bottom_eV": 0.3, "tensile_surface_stress_averaged_over_directions_N_per_m": 1.2, "outer_atoms_move_out_from_slab_middle_A": {"Bi": -0.23, "O": -0.16}, "moment_within_spheres_of_topmost_atoms_μB": {"Mn": 2.46}, "their_moment_within_spheres_in_the_crystal_μB": {"Mn": 2.6}}, "ground_state": {"method": "r²SCAN+U", "program": "dft", "energy_above_hull_meV_per_atom": 0, "magnetic_order": "antiferromagnetic"}, "notes_on_the_results": {"notes": ["The values leave out spin–orbit coupling, which takes the crystal's gap from 1.38 to 1.33 eV, and can move both band edges.", "The remaining notes are on the crystal's structure and ground state.", "In rougher runs, whose k-points may differ, another magnetic order lies only 2.5 meV per Mn above the one that is given, and has a gap in r²SCAN+U that is about 0.3 eV narrower."]}, "run_times": {"this_property": ["The learned potential PET-OMat, first guess at the structure, which DFT may not use (32 atoms): 10 s on 4 vCPUs (AMD EPYC).", "The learned potential PET-OMat, screening and relaxations of candidate slabs, 4 runs: from 65 s (at most 96 atoms, 1 face) to 6.1 min (at most 96 atoms, 10 faces) on 16 vCPUs, summing to 13 min.", "r²SCAN+U relaxation in a fixed cell, 6 runs (spin-polarised, cell with vacuum): from 54 s (64 atoms, 6 k-points, 7 steps) to 8.7 min (96 atoms, 12 k-points, 8 steps) on 16 vCPUs, summing to 19 min.", "r²SCAN+U single point, 16 runs (spin-polarised): from 17 s (64 atoms, 4 k-points, cell with vacuum) to 17 min (96 atoms, 80 k-points, cell with vacuum) on 16 vCPUs, summing to 37 min.", "r²SCAN+U single point with band energies, 4 runs (spin-polarised): from 34 s (32 atoms, 24 k-points, bands at 1 k-point) to 3.6 min (96 atoms, 20 k-points, bands at 22 k-points, cell with vacuum) on 16 vCPUs, summing to 9.8 min.", "HSE06 single point with band energies (32 atoms, 24 k-points, bands at 5 k-points, spin-polarised): 88 s on 16 vCPUs (AMD EPYC).", "HSE06 single point, 3 runs (64 atoms, spin-polarised, cell with vacuum): from 3.3 min (4 k-points) to 16 min (9 k-points) on 16 vCPUs (Intel Xeon), summing to 27 min.", "Together these used 29 vCPU-hours.", "These runs were for 3 cuts of its faces together."]}}